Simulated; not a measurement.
{"formula": "Al4SbAs3", "space_group": "P-43m", "property": "point defect", "of": {"defect": "Sb on As's site"}, "method": {"name": "HSE06 supercell at one k-point, with the atoms held where r²SCAN+rVV10 left them after a search in PBEsol, and corrected for its size", "program": "VASP 6.6.1, with our DFT code for the band gap and the permittivities, and pydefect 0.10.1 for the correction", "known_error": "This sort of defect wasn't checked systematically, but donors' levels deeper than 0.1 eV were 0.3 eV from measured ones on average, and anion vacancies' 0.5 eV."}, "notes": ["Charges from +4 to −2 were calculated, in a supercell of 48 atoms whose images lie 10.0 Å apart. There, at one mean-value k-point, away from Γ, VASP relaxed 18 defect structures with PBEsol, and then, with r²SCAN+rVV10, the best at each charge that the defect held. A relaxation stops, often at its first step in the second functional, once it is predicted to gain under 4 meV more in the first or 8 meV in the second, and that gain is counted. One that runs out of steps may have up to 50 meV left. The size correction (after Kumagai and Oba) uses a static permittivity of 10.7.", "An electron that might trap itself beside it wasn't sought. Only the nearest neighbours are listed, so longer bonds may be left out.", "The remaining notes are on the crystal's structure and ground state.", "Without spin–orbit coupling, a narrow gap in r²SCAN+rVV10 of a compound of Sb, Te, Hg or Tl can be too wide as well as too narrow.", "With spin–orbit coupling a gap in r²SCAN+rVV10 is usually too narrow, so it needn't be nearer the real one than the gap without."], "values": {"host_band_gap_eV": 1.36, "stable_charges": [0], "transition_levels": []}, "structure": {"cell": {"a": 5.79}, "sites": [["Al", "4e", 0.2591, 0.2591, 0.2591], ["Sb", "1a", 0, 0, 0], ["As", "3c", 0, 0.5, 0.5]], "relaxed_in": "r²SCAN+rVV10", "starting_structure": "an ordered model of a disordered alloy, made by putting other elements into a structure from the Materials Project or the Crystallography Open Database and relaxing it with the learned potential PET-OMat"}, "ground_state": {"method": "r²SCAN+rVV10", "program": "our DFT code", "energy_above_hull_meV_per_atom": 30, "magnetic_order": "none"}, "repeats": [{"of": "the study of a defect in HSE06", "report": ["Our DFT code repeated one HSE06 run for each charge that counts, on the structure that was picked from VASP's runs, with its own PAW files. Counting from the valence-band top, it has no level in the gap. VASP's values are in brackets. The gap, the step from the supercell's k-point to the true valence-band top and the permittivity weren't repeated. Our DFT code's orbitals weren't examined, so VASP's runs decide which states count.", "VASP finds no donor level, and the states that our DFT code repeated give none. VASP finds no acceptor level, and the states that our DFT code repeated give none."], "run_times": {"this_calculation": ["Our DFT code, HSE06 single point, 3 runs (48 atoms, 1 k-point): from 36 s to 1.7 min (spin-polarised, charged cell) on 16 vCPUs (AMD EPYC), summing to 2.9 min.", "pydefect, finite-size charge corrections: 2 s on 4 vCPUs (Intel Xeon).", "Our DFT code, r²SCAN+rVV10 single point with band energies (8 atoms, 5×5×5 k-mesh, bands at 26 k-points): 10 s on 4 vCPUs (AMD EPYC).", "Together these used 47 vCPU-minutes."]}}], "notes_on_the_results": {"notes": ["VASP then ran HSE06 on two of the defect's structures and on the perfect cell, with the atoms held. Those are the states that were stable in r²SCAN or might become so, and the hybrid hasn't tested any other charge. The valence-band top is the perfect cell's highest level, moved by r²SCAN's step from its k-point to the true top, and the gap of 1.4 eV is HSE06's by our DFT code. These values leave out spin–orbit coupling, which narrows the ground state's gap by 0.14 eV.", "The defect is neutral at every Fermi level, with no level found in the gap. No positive state was found to be stable in the gap (though the crossing (+1/0) lies only 0.37 eV inside the valence band). No negative state was found to be stable in the gap.", "Counting from the valence-band top, the study from r²SCAN+rVV10's energies, in the same gap, has no level in the gap.", "At a charge of 0, it has 4 Al at 2.63 Å, where As had 4 Al at 2.48 Å."]}, "run_times": {"this_property": ["Our DFT code, r²SCAN single point, 2 runs (8 atoms): 7 s (54 k-points) and 8 s (256 k-points) on 4 vCPUs (AMD EPYC).", "Our DFT code, r²SCAN single point with band energies, 3 runs (8 atoms): from 5 s (54 k-points, bands at 2 k-points) to 8 s (54 k-points, bands at 19 k-points) on 4 vCPUs (AMD EPYC), summing to 19 s.", "Our DFT code, HSE06 single point with band energies (8 atoms, 5×5×5 k-mesh, bands at 1 k-point): 29 s on 16 vCPUs (AMD EPYC).", "Our DFT code, r²SCAN DFPT Γ-point phonons, permittivity and Born charges with their ground state (8 atoms, 108 k-points, 500-point k-mesh for the density and further k-points of its own for the field's response): 20 s on 16 vCPUs (AMD EPYC).", "pydefect, finite-size charge corrections, 25 runs: 2 to 4 s each on 4 vCPUs, summing to 60 s.", "Its runs, timed or not, include those on the perfect crystal, and the semilocal search for the defect's structures."]}}